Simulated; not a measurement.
{"formula": "Pr2Te4O11", "space_group": "C2/c", "property": "relaxed structure and ground state", "method": {"name": "r²SCANh", "program": "our DFT code", "in_general": "The crystal is relaxed with density functional theory in our DFT code, a plane-wave PAW code, using r²SCANh, a hybrid of r²SCAN with a tenth of exact exchange, with spin. DFT starts from a learned potential's guess (PET-MAD or PET-OMat) where that lies near the starting structure, and from the starting structure too where the guess goes far. A few collinear magnetic orders are tried wherever a moment survives, and the relaxation keeps the starting symmetry unless such an order lowers it. All this is at 0 K, for perfectly ordered crystals, without zero-point energy, spin–orbit coupling, a Hubbard U or long-range dispersion forces. Here r²SCAN relaxes each crystal first and searches its magnetic orders. r²SCANh then relaxes it again on a coarser k-mesh, and its energy is corrected to the usual mesh by the change that r²SCAN shows between the two. That leaves an error of about 2 meV per atom in an insulator, and up to 20 in a metal. Where both functionals give a crystal no moments and a gap of over 0.15 eV, and r²SCAN shows that the coarser mesh displaces its structure, that is corrected in the same way.", "caveats": ["Holding 4f in the core can leave false steps in formation energy against La and Lu, which keep it in the valence. We haven't measured them in r²SCANh. A frozen 4f shell overstates the lanthanides' contraction. In our r²SCAN tests against measured cells, insulators' volumes were typically 2% too large with Pr or Nd and 1 to 2% too small with Dy to Tm, against 0.5% too large with Y, La or Lu.", "Pr's filled 4f level can really lie above the anions' bands, and narrow the gap greatly. Pr₂O₃'s measured optical gap is 3.9 eV (quoted by Boust et al., arXiv:2110.00400), while in our test HSE06 gave 5.3 with that shell frozen.", "Our PAW files hold the 4f electrons of Pr in the core, as those of a trivalent ion, so its 4f moments and levels are left out unless a method treats that shell by name."]}, "notes": ["Pr is calculated as trivalent, with its 4f electrons held in the core, so their moment and levels are left out. Its PAW file is pslibrary's, regenerated by Quantum ESPRESSO 7.5's atomic code with an added f projector that was set by agreement with VASP."], "values": {"volume_Å3_per_atom": 15.65, "density_g_per_cm3": 6.04, "formation_energy_eV_per_atom": -1.943, "band_gap_eV": 4.63, "least_direct_gap_eV": 4.81, "magnetic_order_without_4f_moments": "none"}, "structure": {"cell": {"a": 12.724, "b": 5.274, "c": 16.444, "beta": 105.33}, "sites": [["Pr", "8f", 0.1176, 0.2453, 0.0375], ["Te", "8f", 0.1179, 0.2253, 0.7008], ["Te", "8f", 0.1325, 0.2203, 0.373], ["O", "4e", 0, 0.6553, 0.25], ["O", "8f", 0.0253, 0.0955, 0.6009], ["O", "8f", 0.0738, 0.3763, 0.4529], ["O", "8f", 0.1449, 0.4518, 0.1713], ["O", "8f", 0.2073, 0.0385, 0.9421], ["O", "8f", 0.2521, 0.4297, 0.3731]], "relaxed_in": "r²SCANh", "starting_structure": "a measured one from the Crystallography Open Database", "before_relaxation": {"space_group": "C2/c", "cell": {"a": 12.688, "b": 5.236, "c": 16.292, "beta": 106.05}, "sites": [["Pr", "8f", 0.1189, 0.2442, 0.0376], ["Te", "8f", 0.1198, 0.2296, 0.703], ["Te", "8f", 0.1295, 0.2224, 0.3714], ["O", "4e", 0, 0.6458, 0.25], ["O", "8f", 0.0266, 0.0948, 0.6014], ["O", "8f", 0.0724, 0.3795, 0.4528], ["O", "8f", 0.1476, 0.4453, 0.1727], ["O", "8f", 0.2068, 0.0394, 0.9422], ["O", "8f", 0.2495, 0.4336, 0.3703]]}}, "measured": ["Measured at an unlisted temperature: a = 12.688 Å, b = 5.236 Å, c = 16.292 Å and β = 106.05° (Ijjaali et al., Journal of Alloys and Compounds 354, 115, 2003; COD 1531569). The relaxed volume is 2.3% larger. In the measured cell, the relaxed fractional coordinates put every atom within 0.06 Å of its measured place."], "notes_on_the_results": {"notes": ["Relaxed Pr₂Te₄O₁₁: space group C2/c, 34 atoms in the primitive cell, 15.65 Å³ per atom, 6.04 g/cm³", "Neighbours: Pr has 8 O at 2.40 to 2.63 Å [1 more O at 3.55 Å]. Te1 has 4 O (3 at 1.83 to 1.99 and 1 at 2.44 Å) [TeO₃ trigonal pyramid]. Te2 has 3 O (2 at 1.87 and 1 at 1.88 Å) [TeO₃ trigonal pyramid]. O1 has 2 Te at 1.99 Å (143° apart). O2, O3 and O5 have 1 Te at 1.87 to 1.88 Å and 2 Pr at 2.41 to 2.63 Å. O4 has 1 Te at 1.83 Å and 1 Pr at 2.40 Å. O6 has 2 Te at 1.88 and 2.44 Å and 1 Pr at 2.53 Å. The shortest Pr–Pr distance is 3.88 Å.", "Formation energy: −1.943 eV per atom, from double hcp Pr (space group P6_3/mmc), trigonal Te (space group P3_121) and O₂ molecules.", "Holding 4f in the core can leave false steps in formation energy against La and Lu, which keep it in the valence. We haven't measured them in r²SCANh. A frozen 4f shell overstates the lanthanides' contraction. In our r²SCAN tests against measured cells, insulators' volumes were typically 2% too large with Pr or Nd and 1 to 2% too small with Dy to Tm, against 0.5% too large with Y, La or Lu. Pr's filled 4f level can really lie above the anions' bands, and narrow the gap greatly. Pr₂O₃'s measured optical gap is 3.9 eV (quoted by Boust et al., arXiv:2110.00400), while in our test HSE06 gave 5.3 with that shell frozen.", "Magnetism: no moments. Pr's 4f moment is left out, since its 4f electrons are held in the core.", "r²SCAN had relaxed the crystal to 15.74 Å³ per atom.", "Band gap (r²SCANh): 4.63 eV, indirect, from Γ to a point near k = (1, 0.4, 0). The least direct gap is 4.81 eV, at a point near k = (1, 0.34, 0). On this structure r²SCAN's gap is 3.89 eV, and its least direct gap is 4.08 eV. Here k is in the reciprocal axes of the conventional cell."]}, "run_times": {"this_calculation": ["The learned potential PET-OMat, first guess at the structure, which DFT may not use (34 atoms): 18 s on 4 vCPUs (AMD EPYC).", "Our DFT code, r²SCAN single point, 3 runs (34 atoms): from 15 s (25 k-points, spin-polarised) to 47 s (98 k-points) on 16 vCPUs, summing to 90 s.", "Our DFT code, r²SCAN single point (34 atoms, 9 k-points): 15 s on 4 vCPUs (Intel Xeon).", "Our DFT code, r²SCAN relaxation (34 atoms, 25 k-points, 10 steps): 34 s on 16 vCPUs (AMD EPYC).", "Our DFT code, r²SCANh relaxation (34 atoms, 9 k-points, 8 steps): 11 min on 16 vCPUs (AMD EPYC).", "Our DFT code, r²SCAN single point with band energies, 3 runs (34 atoms, 25 k-points): from 12 s (bands at 31 k-points) to 22 s (bands at 48 k-points) on 16 vCPUs (AMD EPYC), summing to 48 s.", "Our DFT code, r²SCANh single point with band energies (34 atoms, 15 k-points, bands at 6 k-points): 4.1 min on 16 vCPUs (AMD EPYC).", "Together these used 4.9 vCPU-hours."]}}